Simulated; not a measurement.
{"formula": "Sr2CaBiO6", "space_group": "C2/m", "property": "electric field gradients and quadrupole couplings", "method": {"name": "r²SCAN", "program": "dft", "known_error": "In our tests on 74 crystals, none a known magnet or with a U, 83 quadrupole couplings lay typically 10% from the measured ones, but small ones can be far off, and in four salts with nearly degenerate d orbitals Fe's Mössbauer splittings were mostly 1.6 to 3 times too large."}, "notes": ["The gradients are for atoms at rest. Vzz is the tensor's principal value of largest size. A coupling is the size of eQVzz/h, for the isotope's tabulated quadrupole moment Q (Stone, IAEA, INDC(NDS)-0833, 2021, and for Bi arXiv:2503.19488). A site's number counts its element's sites in the structure's order. The gradients are calculated with harder PAW data than usual, which can change the gradients at elements other than Bi by about a tenth.", "Spin–orbit coupling is left out, which can move the gradients at and beside Bi. In our tests it moved some heavy elements' by next to nothing, and Bi's in Bi₂Se₃ by over half.", "The gradients are those of the magnetic state, whose order, uneven filling of the orbitals or slight distortion can give a site a gradient or an asymmetry that the structure's symmetry forbids. Where it makes a site's atoms differ, the largest is given. An NQR line leaves out the hyperfine field of that order, which would split it.", "The remaining notes are on the crystal's structure and ground state.", "r²SCAN can give a metal moments that are too large, or that the real one lacks, and can choose the wrong order."], "caution": "Some of these results are doubtful; see the notes after them.", "structure": {"cell": {"a": 10.346, "b": 6.003, "c": 5.975, "beta": 124.58}, "sites": [["Sr", "4i", 0.2474, 0, 0.7234], ["Ca", "2a", 0, 0, 0], ["Bi", "2d", 0, 0.5, 0.5], ["O", "4i", 0.265, 0, 0.1573], ["O", "8j", 0.0616, 0.2585, 0.3261]], "relaxed_in": "r²SCAN", "starting_structure": "a calculated one from the Alexandria database"}, "values": {"sites": {"Sr": {"Vzz_1e21_V_per_m2": -4.69, "asymmetry": 0.42, "isotope": "87Sr", "quadrupole_coupling_size_MHz": 34.6, "highest_NQR_line_MHz": 5.68}, "Ca": {"Vzz_1e21_V_per_m2": -1.24, "asymmetry": 0.69, "isotope": "43Ca", "quadrupole_coupling_size_MHz": 1.23, "highest_NQR_line_MHz": 0.249}, "Bi": {"Vzz_1e21_V_per_m2": 8.24, "asymmetry": 0.58, "Vzz_axis": "at 83° to its shortest bond (to O)", "isotope": "209Bi", "quadrupole_coupling_size_MHz": 84.1, "highest_NQR_line_MHz": 13.6}, "O1": {"Vzz_1e21_V_per_m2": -7.65, "asymmetry": 0.19, "isotope": "17O", "quadrupole_coupling_size_MHz": 4.73, "highest_NQR_line_MHz": 1.41}, "O2": {"Vzz_1e21_V_per_m2": 7.06, "asymmetry": 0.36, "isotope": "17O", "quadrupole_coupling_size_MHz": 4.37, "highest_NQR_line_MHz": 1.28}}}, "ground_state": {"method": "r²SCAN", "program": "dft", "energy_above_hull_meV_per_atom": 93, "magnetic_order": "ferromagnetic"}, "notes_on_the_results": {"notes": ["By Löwdin's projections, Bi's p orbital along the axis of Vzz holds 0.56 electrons, and the two across it 0.57 each on average. These counts move charge from anions to cations, so they compare only between sites with like neighbours, and to about 0.03 electron. In our tests an imbalance of under 0.2 electron followed the gradient poorly.", "At Sr, Ca, O1 and O2, a coarser mesh of k-points may change the gradient by up to a quarter, or by 0.04 × 10²¹ V/m² where it is small.", "The remaining notes are on the crystal's structure and ground state.", "The crystal's carriers and moments are those of holes in its anions' p bands. A functional without exact exchange spreads such holes too far, and so can a hybrid on the same symmetric structure. A real crystal would probably trap them, on single anions or in bonds between two, and not be a magnetic metal."]}, "run_times": {"this_property": ["r²SCAN single point with electric field gradients, 2 runs (10 atoms, spin-polarised, 800 eV cutoff): 2.9 min (1,296 k-points) and 6.7 min (14×14×14 k-mesh) on 16 vCPUs (Intel Xeon).", "r²SCAN single point (10 atoms, 576 k-points, spin-polarised): 29 s on 16 vCPUs (AMD EPYC).", "Together these used 2.7 vCPU-hours."]}}